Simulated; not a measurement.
{"formula": "HfAg2Zn9", "space_group": "R-3m", "property": "Bader charges", "method": {"name": "r²SCAN, with Bader's analysis of the density", "program": "our DFT code", "known_error": "In our tests on over 100 crystals, our DFT code's and VASP's mean charges of an element differed by 0.01 e in the median, and by about 0.3 e at most, in perchlorates, where our DFT code's match a calculation with all the electrons."}, "notes": ["Sites are numbered by element in the order of the structure's list, and are given only where an element's atoms differ by 0.05 e or more.", "A Bader charge is not an oxidation state: in a salt it's usually smaller, and in an alloy it also counts how the atoms share the space.", "Our own script averages the atoms' charges, and gives any maximum of the density on a bond between two like atoms of a non-metal or metalloid to those atoms.", "Electrons between the atoms, as in an electride, count as an atom's unless the density has a maximum there.", "The values leave out spin–orbit coupling."], "structure": {"cell": {"a": 5.076, "c": 24.419}, "sites": [["Hf", "3a", 0, 0, 0], ["Ag", "6c", 0, 0, 0.1389], ["Zn", "3b", 0, 0, 0.5], ["Zn", "6c", 0, 0, 0.3333], ["Zn", "18h", 0.1646, 0.8354, 0.2488]], "relaxed_in": "r²SCAN", "starting_structure": "a calculated one from the Alexandria database"}, "values": {"mean_charges_e": {"Hf": 1.44, "Ag": -0.15, "Zn": -0.13}, "charges_of_unlike_sites_e": {"Zn1": 0.04, "Zn2": -0.35, "Zn3": -0.08}, "mean_basin_volumes_Å3": {"Hf": 16.8, "Ag": 18.9, "Zn": 14.1}}, "ground_state": {"method": "r²SCAN", "program": "our DFT code", "energy_above_hull_meV_per_atom": 66, "magnetic_order": "none"}, "run_times": {"this_property": ["Our DFT code, r²SCAN single point with Bader charges (12 atoms, 500 k-points): 75 s on 4 vCPUs (Intel Xeon)."]}}